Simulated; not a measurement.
{"title": "The residual resistivity of amorphous Ru50W50", "composition, at.%": {"Ru": 50.0, "W": 50.0}, "series": ["The residual resistivity of amorphous Ru–W"], "method": "The Kubo–Greenwood formula, summed by our own script on the levels and velocities of plane-wave PAW DFT in VASP 6.6.1, in r²SCAN, PBEsol and LDA, all on structures that PBEsol relaxed at 400 eV on 2×2×2 k-points. Each method has one self-consistent run on each cell, on 8 other inequivalent k-points, at 400 eV, with a Gaussian smearing of 0.1 eV and the PBE PAW datasets Ru and W. The runs have no spin, and no moments were tried. A periodic cell conducts perfectly by itself, so each one's conductivity, as a mean over directions, was summed with an added scattering rate η of 0.1 to 0.5 eV (a Lorentzian's half width), and fitted to 1/(ρ + aη) + cη. The result is the cells' mean ρ, and the extrapolation is our own. The atoms are at rest, so it leaves out phonons, as well as grain boundaries, surfaces, spin–orbit coupling and localisation beyond the cell.", "structures found by": "Three glasses of 140 atoms in a cube were quenched on the learned potential PET-MAD-XS, which has no spin, with every mass set to 40 u. Each random packing was held at 4200 K for 4 ps, cooled to 1260 K at a fixed volume, in 5 or 20 ps, and then further at zero pressure. The learned potential PET-MAD relaxed its atoms, and PBEsol then relaxed those and its volume. That is a far faster quench than any real one, and a deposited film may be less dense, differently ordered, partly crystalline or of several phases.", "our tests": "We haven't tested the size of the glass's cell, or the speed of its quench.", "lab check": "This method missed its lab check on glasses. r²SCAN (or PBEsol, for one with moments) was off by a factor of 1.5 on average, where our limit for passing is 1.35, against the measured resistivities of 14 amorphous alloys of transition metals with Si, Al or N. It was too low for 12 of them, and sevenfold too low for the richest in Si. It also put two of Ti with Si in the wrong order, among three pairs that differ only in composition. All were of two elements, only one had N, and none had Cu, Ru, Rh, Ir, B, C, O or two transition metals.", "results": {"r²SCAN": {"the residual resistivity, in µΩ·cm": 120, "the same from each cell alone, µΩ·cm": [121, 118, 122], "the same from η of 0.2 to 0.6 eV, µΩ·cm": 120, "states at the Fermi level, per eV and atom": 0.78}, "PBEsol": {"the residual resistivity, in µΩ·cm": 115, "the same from each cell alone, µΩ·cm": [116, 113, 116], "the same from η of 0.2 to 0.6 eV, µΩ·cm": 114, "states at the Fermi level, per eV and atom": 0.84}, "LDA": {"the residual resistivity, in µΩ·cm": 113, "the same from each cell alone, µΩ·cm": [114, 110, 114], "the same from η of 0.2 to 0.6 eV, µΩ·cm": 112, "states at the Fermi level, per eV and atom": 0.84}}, "the methods' range, as % of their mean": 6, "each element's rough share of the states at the Fermi level within the atoms' spheres, in r²SCAN, %": {"Ru": 56, "W": 44}, "the relaxed cells, in PBEsol": {"density, g/cm³": 15.9, "shortest and typical distance from an atom of the first element to the nearest of the second, Å": {"Ru–Ru": [2.41, 2.57], "Ru–W": [2.36, 2.54], "W–W": [2.47, 2.65]}}, "the first cell": {"vectors, Å": [[12.764, 0.0, 0.0], [0.0, 12.764, 0.0], [0.0, 0.0, 12.764]], "atoms, Å": [["Ru", 11.21, 2.81, 5.53], ["Ru", 8.46, 7.03, 7.0], ["Ru", 5.97, 11.37, 6.84], ["Ru", 1.08, 2.2, 9.42], ["Ru", 10.74, 10.76, 6.87], ["Ru", 9.91, 11.94, 12.03], ["Ru", 0.04, 3.34, 3.51], ["Ru", 7.05, 11.22, 12.12], ["Ru", 10.48, 5.66, 8.13], ["Ru", 2.33, 12.31, 3.79], ["Ru", 3.89, 11.38, 1.54], ["Ru", 11.0, 7.47, 6.3], ["Ru", 1.51, 3.98, 1.48], ["Ru", 4.6, 6.98, 6.29], ["Ru", 8.23, 6.2, 12.31], ["Ru", 6.1, 7.42, 8.68], ["Ru", 4.71, 0.82, 7.59], ["Ru", 0.48, 11.61, 6.0], ["Ru", 1.89, 12.44, 10.19], ["Ru", 3.0, 7.92, 12.46], ["Ru", 8.22, 4.99, 1.84], ["Ru", 3.14, 11.28, 6.32], ["Ru", 3.63, 2.59, 0.87], ["Ru", 0.24, 1.37, 11.96], ["Ru", 11.88, 6.18, 10.3], ["Ru", 4.51, 9.41, 7.87], ["Ru", 2.75, 9.16, 2.11], ["Ru", 5.81, 2.76, 8.99], ["Ru", 3.98, 4.21, 10.1], ["Ru", 1.26, 11.32, 1.44], ["Ru", 12.51, 11.79, 3.43], ["Ru", 0.25, 8.22, 2.71], ["Ru", 3.26, 5.15, 12.53], ["Ru", 9.83, 0.29, 8.01], ["Ru", 0.11, 11.56, 8.52], ["Ru", 8.62, 2.18, 6.51], ["Ru", 7.09, 0.89, 2.63], ["Ru", 7.04, 10.6, 4.47], ["Ru", 12.17, 5.68, 2.29], ["Ru", 9.08, 1.27, 4.19], ["Ru", 4.43, 0.93, 2.83], ["Ru", 11.87, 9.63, 4.78], ["Ru", 4.63, 9.35, 5.26], ["Ru", 6.73, 7.82, 4.48], ["Ru", 0.64, 7.51, 5.22], ["Ru", 3.3, 7.15, 8.7], ["Ru", 12.03, 7.22, 0.17], ["Ru", 8.67, 9.55, 0.49], ["Ru", 12.73, 9.25, 7.3], ["Ru", 10.79, 7.53, 3.76], ["Ru", 6.4, 10.58, 9.59], ["Ru", 6.15, 5.52, 3.29], ["Ru", 0.7, 9.2, 0.3], ["Ru", 1.58, 7.3, 10.63], ["Ru", 8.67, 6.19, 4.07], ["Ru", 7.13, 7.49, 1.54], ["Ru", 7.89, 4.46, 8.07], ["Ru", 3.68, 1.56, 10.04], ["Ru", 7.83, 3.55, 4.15], ["Ru", 4.43, 11.57, 11.53], ["Ru", 6.69, 8.9, 6.73], ["Ru", 8.03, 3.65, 12.28], ["Ru", 6.63, 5.0, 10.42], ["Ru", 8.47, 12.05, 5.93], ["Ru", 5.96, 5.17, 0.24], ["Ru", 10.06, 7.63, 11.33], ["Ru", 1.31, 3.36, 5.86], ["Ru", 10.99, 9.71, 2.1], ["Ru", 11.03, 9.71, 12.29], ["Ru", 9.52, 4.64, 10.4], ["W", 2.46, 8.55, 6.56], ["W", 8.43, 6.84, 9.56], ["W", 2.66, 2.76, 3.48], ["W", 8.53, 12.46, 10.12], ["W", 9.48, 4.73, 5.97], ["W", 2.28, 10.24, 11.58], ["W", 1.86, 6.67, 1.58], ["W", 9.94, 11.18, 3.97], ["W", 5.36, 0.52, 0.39], ["W", 2.16, 5.68, 6.83], ["W", 9.08, 12.1, 1.69], ["W", 2.16, 2.97, 11.66], ["W", 5.07, 9.47, 0.21], ["W", 12.04, 3.55, 10.69], ["W", 12.68, 11.5, 11.68], ["W", 6.0, 0.41, 10.34], ["W", 4.69, 11.65, 4.26], ["W", 10.41, 4.82, 0.12], ["W", 9.18, 2.41, 1.68], ["W", 6.29, 3.01, 1.51], ["W", 5.5, 2.83, 11.69], ["W", 12.53, 8.92, 10.3], ["W", 11.55, 0.74, 9.93], ["W", 6.43, 0.74, 5.13], ["W", 10.95, 0.19, 5.65], ["W", 4.65, 7.04, 1.34], ["W", 6.69, 5.47, 5.81], ["W", 3.89, 4.53, 5.37], ["W", 5.14, 5.16, 8.05], ["W", 0.76, 1.12, 4.9], ["W", 6.06, 2.99, 6.52], ["W", 12.05, 5.28, 5.37], ["W", 5.26, 9.17, 2.83], ["W", 5.41, 3.03, 3.95], ["W", 11.94, 2.96, 0.97], ["W", 11.66, 12.69, 1.01], ["W", 10.4, 8.43, 8.62], ["W", 8.35, 10.51, 7.98], ["W", 8.5, 9.14, 2.94], ["W", 10.14, 2.0, 11.77], ["W", 9.83, 7.12, 1.44], ["W", 6.63, 11.3, 1.88], ["W", 1.99, 9.8, 8.99], ["W", 3.18, 3.17, 7.81], ["W", 7.82, 1.01, 12.54], ["W", 1.09, 1.22, 1.92], ["W", 6.84, 8.17, 11.43], ["W", 4.69, 6.56, 10.96], ["W", 3.57, 1.46, 5.52], ["W", 2.07, 0.53, 7.62], ["W", 12.66, 4.14, 7.9], ["W", 1.6, 5.37, 3.96], ["W", 8.11, 2.41, 9.92], ["W", 10.34, 2.98, 8.49], ["W", 2.59, 0.3, 12.69], ["W", 0.25, 6.94, 8.14], ["W", 4.39, 9.04, 10.36], ["W", 9.14, 9.11, 5.61], ["W", 10.78, 10.91, 9.56], ["W", 11.26, 1.32, 3.15], ["W", 1.7, 4.96, 9.71], ["W", 10.36, 4.23, 3.18], ["W", 8.74, 9.68, 10.57], ["W", 3.47, 7.25, 3.93], ["W", 1.74, 9.86, 4.25], ["W", 3.9, 4.8, 2.38], ["W", 0.51, 5.2, 12.31], ["W", 7.21, 0.56, 7.92], ["W", 12.41, 1.4, 7.44], ["W", 3.98, 11.61, 8.97]]}, "notes_on_the_results": {"doubts": ["A glass began to crystallise in its first quench, and was cooled again faster."]}, "run_times": ["melting and quenching, on the learned potential PET-MAD-XS, 3 runs (140 atoms): 1,234 to 1,447 s each on 4 vCPUs (AMD EPYC).", "relaxations with the learned potential PET-MAD, and not DFT, 3 runs (140 atoms): 19 to 31 s each on 4 vCPUs (Intel Xeon).", "PBEsol relaxation, in VASP, 6 runs (140 atoms): 625 to 3,221 s each on 32 vCPUs (AMD EPYC, Intel Xeon).", "r²SCAN single point with optical matrix elements, in VASP, 3 runs (140 atoms): 2,088 to 2,502 s each on 32 vCPUs (AMD EPYC).", "PBEsol single point with optical matrix elements, in VASP, 3 runs (140 atoms): 1,021 to 1,656 s each on 32 vCPUs (AMD EPYC, Intel Xeon).", "LDA single point with optical matrix elements, in VASP, 3 runs (140 atoms): 891 to 1,676 s each on 32 vCPUs (AMD EPYC)."]}